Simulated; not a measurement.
{"formula": "ScCo2Sb", "space_group": "Fm-3m", "property": "orbital make-up of the electronic states", "method": {"name": "r²SCAN, with Löwdin's projections of the states", "program": "our DFT code", "known_error": "In our tests on 61 crystals, our DFT code and VASP agreed within 0.05 eV on a centre and 1 point on a share nine times in ten, but another choice of orbitals often changes a share by 10 to 60% of itself, and typically moves a centre by 0.1 eV, or by 0.3 for an early metal's d and 0.7 for a metal's p."}, "notes": ["Our DFT code projects the states on free atoms' orbitals, made orthogonal by Löwdin's method, and our own script averages over energy, so counts and shares are approximate.", "A shell's centre is the mean energy of the middle 80% of its filled states, over all its element's atoms, and its marks are the means around their 10% and 90% points. Its count includes its share of the bonds, so a formally empty shell has one too.", "Energies are from the Fermi level, and states are counted down to −12 eV, or −17 for Sc 3d, Sb 5s and Sb 5p. A shell may have gaps between its marks, so its centre is a mean and needn't be a level. Weight in a distant band can pull a mark far out, and the centre too.", "Densities of states are of both spins, and are converged to about 5%, except beside narrow peaks and in dips. Those at the Fermi level are averaged over about 0.1 eV, so beside a steep edge they take in its tail.", "The rest of the states lies in shells that aren't named, such as most elements' outer s, or in no orbital, as between the atoms. Most metals' empty p shells aren't projected on, so their neighbours' counts and shares take in part of that weight.", "The d shell of Sc is wide enough to take in part of the neighbours' states, so its weight in the filled states and at the Fermi level can be too high.", "These states are calculated without spin–orbit coupling, which would split Sb 5p.", "The remaining notes are on the crystal's structure and ground state.", "r²SCAN puts the magnetic metals Cr, Fe and Co too low in energy beside many of their compounds, so one that has been made can seem unstable, most of all where that element is among its competing phases.", "r²SCAN can give a metal moments that are too large, or that the real one lacks, and can choose the wrong order."], "values": {"filled_shells": {"Sc 3d": {"electrons_per_atom": 2.2, "centre_eV": -2.51, "lower_mark_eV": -6.4, "upper_mark_eV": -0.8}, "Co 3d": {"electrons_per_atom": 8.0, "centre_eV": -2.0, "lower_mark_eV": -3.8, "upper_mark_eV": -0.9}, "Sb 5s": {"electrons_per_atom": 1.5, "centre_eV": -11.07, "lower_mark_eV": -11.8, "upper_mark_eV": -8.1}, "Sb 5p": {"electrons_per_atom": 3.8, "centre_eV": -4.75, "lower_mark_eV": -6.5, "upper_mark_eV": -2.0}}, "states_at_the_fermi_level_per_eV_per_atom": 0.16, "mean_states_per_eV_per_atom_in_ranges_from_the_fermi_level": {"−1.5 to 0 eV": 1.12, "−0.3 to 0 eV": 0.18, "0 to 0.3 eV": 0.13, "0 to 1.5 eV": 0.46}, "shares_at_the_fermi_level_percent": {"Sc 3d": 38, "Co 3d": 33, "Sb 5p": 12, "Sb 5s": 1, "the rest": 16}, "states_at_the_fermi_level_per_eV_per_atom_of_its_element": {"Sc 3d": 0.24, "Co 3d": 0.1, "Sb 5s": 0.006, "Sb 5p": 0.076}}, "structure": {"cell": {"a": 6.182}, "sites": [["Sc", "4a", 0, 0, 0], ["Co", "8c", 0.25, 0.25, 0.25], ["Sb", "4b", 0.5, 0.5, 0.5]], "relaxed_in": "r²SCAN", "starting_structure": "a calculated one from the Alexandria database"}, "ground_state": {"method": "r²SCAN", "program": "our DFT code", "energy_above_hull_meV_per_atom": 144, "magnetic_order": "ferromagnetic"}, "notes_on_the_results": {"notes": ["Within 1.5 eV of the Fermi level the density of states, per eV and atom and averaged over about 0.1 eV, is highest (2.28) at −1.20 eV. It stays above half of that from −2.48 to −0.73 eV, which reaches beyond those 1.5 eV. Within 1.5 eV of the Fermi level it is lowest (0.10) at +0.50 eV."]}, "run_times": {"this_property": ["Our DFT code, r²SCAN single point with density of states (4 atoms, 10×10×10 k-mesh, 18×18×18 k-mesh for the density of states, spin-polarised): 31 s on 4 vCPUs (AMD EPYC)."]}}